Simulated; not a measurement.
{"formula": "Zn3In2Se6", "space_group": "P3m1", "property": "effective masses", "method": {"name": "r²SCAN+rVV10 without spin–orbit coupling or phonons, as the bare bands' conductivity masses, averaged over each edge's carriers at 300 K", "program": "The DFT code and BoltzTraP2 26.3.1", "known_error": "Our tests don't cover masses that fail their checks, or that are from a gap under 0.1 eV."}, "notes": ["Carrier masses, by BoltzTraP2 on the DFT code's bands in r²SCAN+rVV10 without spin–orbit coupling, whose gap is 0.05 eV. They are averaged over the carriers in all of a band edge's valleys at 300 K, with one relaxation time. The figures in these notes are only a guide, and aren't given as values."], "caution": "Some of these results are doubtful; see the notes after them.", "values": {"electron_mass_mₑ": null, "hole_mass_mₑ": null}, "structure": {"cell": {"a": 4.026, "c": 19.247}, "sites": [["Zn", "1a", 0, 0, 0], ["Zn", "1a", 0, 0, 0.425], ["Zn", "1b", "1/3", "2/3", 0.5925], ["In", "1b", "1/3", "2/3", 0.1822], ["In", "1c", "2/3", "1/3", 0.7972], ["Se", "1a", 0, 0, 0.2417], ["Se", "1a", 0, 0, 0.5571], ["Se", "1a", 0, 0, 0.8771], ["Se", "1b", "1/3", "2/3", 0.0455], ["Se", "1b", "1/3", "2/3", 0.3856], ["Se", "1b", "1/3", "2/3", 0.7243]], "relaxed_in": "r²SCAN+rVV10", "starting_structure": "a calculated one from the Alexandria database"}, "ground_state": {"method": "r²SCAN+rVV10", "program": "dft", "energy_above_hull_meV_per_atom": 66, "magnetic_order": "none"}, "notes_on_the_results": {"notes": ["Electrons, whose edge lies at Γ: 0.066 mₑ in the ab plane and 0.11 along c, with a harmonic mean of 0.076. Their density-of-states mass, with all bands and valleys, is 0.061 mₑ. At the edge's own wavevector, the next band lies 0.86 eV higher. Among the states within 0.1 eV of the edge, that vertical distance falls to about 0.72 eV.", "Holes, whose edge lies at A: 0.54 mₑ in the ab plane and 39.2 along c, with a harmonic mean of 0.81. Their band comes within 0.02 eV of that edge at Γ, where the gap counts as direct. Their density-of-states mass, with all bands and valleys, is 1.73 mₑ. Two bands meet at the edge, to within 5 meV.", "With a gap under 0.1 eV the masses are unsure, since a slight error in the levels could close it, or change a light mass greatly.", "The remaining notes are on the crystal's structure and ground state.", "In r²SCAN+rVV10, a gap as narrow as this crystal's is often half the real one, or less."]}, "run_times": {"this_property": ["r²SCAN+rVV10 single point with band energies, 6 runs (11 atoms, 200 k-points): from 8 s (bands at 36 k-points) to 32 s (bands at 320 k-points) on 16 vCPUs (AMD EPYC), summing to 1.7 min.", "r²SCAN+rVV10 single point with band energies (11 atoms, 200 k-points, bands at 1 k-point): 16 s on 4 vCPUs (AMD EPYC).", "BoltzTraP2, band interpolation and Boltzmann transport (11 atoms, 3 bands, 150 irreducible k-points): 20 s on 4 vCPUs (AMD EPYC).", "Together these used 30 vCPU-minutes."]}}